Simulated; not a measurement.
{"formula": "La5Zn4Sn", "space_group": "P4/mmm", "property": "magnetic moments under pressure", "method": {"name": "r²SCAN, from cells of slightly less and more volume with the shape and atoms relaxed, at 0 K", "program": "dft", "known_error": "In our tests of r²SCAN on three strongly magnetic metals, the net moment's fall with pressure was within 12% of the measured one in two of them, but three times too small in YFe₂, and in 29 crystals whose d ln m/d ln V was 1 or more, another meta-GGA found no magnetic order in half, and typically differed by a factor of two in the rest."}, "notes": ["The values leave out spin–orbit coupling."], "caution": "The crystal's structure or ground state is in some doubt; see the notes after the results.", "values": {"log_moment_slope_with_log_volume": 4.32, "hydrostatic_bulk_modulus_GPa": 49.7}, "structure": {"cell": {"a": 3.761, "c": 19.315}, "sites": [["La", "1a", 0, 0, 0], ["La", "2g", 0, 0, 0.1937], ["La", "2g", 0, 0, 0.3884], ["Zn", "2h", 0.5, 0.5, 0.0985], ["Zn", "2h", 0.5, 0.5, 0.2868], ["Sn", "1d", 0.5, 0.5, 0.5]], "relaxed_in": "r²SCAN", "starting_structure": "a calculated one from the Alexandria database"}, "ground_state": {"method": "r²SCAN", "program": "dft", "energy_above_hull_meV_per_atom": 54, "magnetic_order": "ferrimagnetic", "kind_of_order_is_decided_in_this_method": false}, "notes_on_the_results": {"notes": ["With 2% less and more volume (steps of 0.02 in ln V), and the shape and atoms relaxed, in the same magnetic order, the pressure changes by +1.03 and −0.96 GPa, which is a bulk modulus of 49.7 GPa. Each 1% of volume changes a by 0.36% and c by 0.29%.", "The integral of the spin density's size, which is 0.06 μB per atom, changes by −9.90% when squeezed and by +7.38% when stretched, so d ln m/d ln V is 4.32.", "The remaining notes are on the crystal's structure and ground state.", "The magnetic order is undecided, since the lowest states are too close to rank with confidence. DFT often gives a metal weak moments that the real one lacks, so this one's may not be real."]}, "run_times": {"this_property": ["r²SCAN relaxation in a fixed cell, 5 runs (10 atoms, 507 k-points, spin-polarised): from 18 s (1 step) to 38 s (3 steps) on 16 vCPUs (AMD EPYC), summing to 2.5 min."]}}